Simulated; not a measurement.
{"formula": "PdCu2Zn8", "space_group": "Imm2", "property": "Bader charges", "method": {"name": "r²SCAN, with Bader's analysis of the density", "program": "our DFT code", "known_error": "In our tests on over 100 crystals, our DFT code's and VASP's mean charges of an element differed by 0.01 e in the median, and by about 0.3 e at most, in perchlorates, where our DFT code's match a calculation with all the electrons."}, "notes": ["Sites are numbered by element in the order of the structure's list, and are given only where an element's atoms differ by 0.05 e or more.", "A Bader charge is not an oxidation state: in a salt it's usually smaller, and in an alloy it also counts how the atoms share the space.", "Our own script averages the atoms' charges, and gives any maximum of the density on a bond between two like atoms of a non-metal or metalloid to those atoms.", "Electrons between the atoms, as in an electride, count as an atom's unless the density has a maximum there."], "structure": {"cell": {"a": 4.093, "b": 12.076, "c": 6.154}, "sites": [["Pd", "2a", 0, 0, 0], ["Cu", "4d", 0, 0.3509, 0.0544], ["Zn", "2a", 0, 0, 0.5699], ["Zn", "2b", 0, 0.5, 0.7878], ["Zn", "4d", 0, 0.166, 0.2808], ["Zn", "4d", 0, 0.1923, 0.7659], ["Zn", "4d", 0, 0.3643, 0.4762]], "relaxed_in": "r²SCAN", "starting_structure": "a calculated one from the Alexandria database"}, "values": {"mean_charges_e": {"Pd": -0.7, "Cu": -0.23, "Zn": 0.14}, "charges_of_unlike_sites_e": {"Zn1": 0.2, "Zn2": 0.13, "Zn3": 0.17, "Zn4": 0.05, "Zn5": 0.19}, "mean_basin_volumes_Å3": {"Pd": 18.2, "Cu": 13.9, "Zn": 13.2}}, "ground_state": {"method": "r²SCAN", "program": "our DFT code", "energy_above_hull_meV_per_atom": 77, "magnetic_order": "none"}, "notes_on_the_results": {"notes": ["The remaining notes are on the crystal's structure and ground state.", "The crystal's relaxation began in space group C2 with 11 atoms in the primitive cell, and ended within 0.03 Å of the higher symmetry of space group Imm2."]}, "run_times": {"this_property": ["Our DFT code, r²SCAN single point with Bader charges (11 atoms, 576 k-points): 56 s on 4 vCPUs (AMD EPYC)."]}}